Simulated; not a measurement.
{"formula": "Zr5Au3", "space_group": "P4/mmm", "property": "relaxed structure and formation energy", "method": {"name": "r²SCAN", "program": "our DFT code", "known_error": "On alloys and other crystals with few anions or none in our tests, it missed measured formation enthalpies by 0.05 eV per atom and volumes by 1.5% on average. Its competing phases and elements may have used one too. Put on one zero, their energies agreed within 0.13 meV per atom in nine of ten, but about one magnetic run in fifty ended in another state."}, "notes": ["A learned potential took the relaxation's first steps, and DFT finished it. No distortion of lower symmetry was looked for, except any that an order of spins or orbitals brings, so the crystal may be unstable against one.", "The hull is built from a list of measured and predicted phases of these elements, in the same method. Most of those were relaxed by a learned potential and then loosely by DFT, which in a few left the potential's cell as it was.", "In our tests the cohesive energies of 22 transition metals missed by 0.4 eV per atom on average, and a compound carries its elements' errors in proportion.", "The states at the Fermi level are averaged over about 0.1 eV.", "A label such as Zr1 counts that element's sites, in the structure's order.", "The formation energy is relative to ω-Zr (lower in r²SCAN than its usual form) and fcc Au.", "Our list of phases has no other structure of this formula, so none was compared.", "r²SCAN can give a metal moments that are too large, or that the real one lacks, and can choose the wrong order."], "caution": "Some of these results are doubtful; see the notes after them.", "structure": {"cell": {"a": 3.314, "c": 15.17}, "sites": [["Zr", "1a", 0, 0, 0], ["Zr", "2g", 0, 0, 0.241], ["Zr", "2h", 0.5, 0.5, 0.3778], ["Au", "1b", 0, 0, 0.5], ["Au", "2h", 0.5, 0.5, 0.1263]], "relaxed_in": "r²SCAN", "before_relaxation": {"source": "a calculated one from the Alexandria database", "space_group": "P4/mmm", "cell": {"a": 3.314, "c": 15.343}, "sites": [["Zr", "1a", 0, 0, 0], ["Zr", "2g", 0, 0, 0.2412], ["Zr", "2h", 0.5, 0.5, 0.3773], ["Au", "1b", 0, 0, 0.5], ["Au", "2h", 0.5, 0.5, 0.1249]]}}, "values": {"formation_energy_eV_per_atom": -0.464, "energy_above_hull_meV_per_atom": 24, "cohesive_energy_eV_per_atom": 5.3, "band_gap_eV": 0.0, "states_at_fermi_level_per_eV_per_atom": 0.6, "unenhanced_sommerfeld_coefficient_mJ_per_K2_per_mol_of_atoms": 1.41, "density_g_per_cm3": 10.44, "volume_Å3_per_atom": 20.82, "magnetic_order": "antiferromagnetic", "kind_of_order_is_decided_in_this_method": false, "net_moment_μB_per_formula_unit": 0.0, "formation_energy_with_spin_orbit_eV_per_atom": -0.489, "band_gap_with_spin_orbit_eV": 0.0, "states_at_fermi_level_with_spin_orbit_per_eV_per_atom": 0.63, "dimensions_of_bonding": 3, "is_polar": false, "nearest_neighbours_Å": {"Zr–Au": 2.92}, "neighbours": {"Zr1": "8 Au at 3.03 Å and 6 Zr (4 at 3.31 and 2 at 3.66 Å)", "Zr2": "4 Au at 2.92 Å and 9 Zr (4 at 3.13, 4 at 3.31 and 1 at 3.66 Å)", "Zr3": "4 Au at 2.99 Å and 9 Zr (4 at 3.13, 4 at 3.31 and 1 at 3.71 Å)", "Au1": "8 Zr at 2.99 Å and 4 Au at 3.31 Å [distorted cuboctahedron]", "Au2": "8 Zr (4 at 2.92 and 4 at 3.03 Å) and 4 Au at 3.31 Å [distorted cuboctahedron]"}, "lowest_mixture_of_other_formulas": [{"formula": "Zr2Au", "space_group": "I4/mmm", "share_of_atoms": 0.75, "formation_energy_eV_per_atom": -0.452, "structure_is_from": "the Materials Project"}, {"formula": "ZrAu", "space_group": "P4/nmm", "share_of_atoms": 0.25, "formation_energy_eV_per_atom": -0.599, "structure_is_by_analogy": true}], "energy_above_that_mixture_meV_per_atom": 24}, "notes_on_the_results": {"notes": ["The values with spin–orbit coupling rest on a further run, with no atom moved and the spins started along c. All the others leave it out. In our tests on six compounds, our DFT code and VASP differed by 0.01 eV per atom on average in the coupling's effect on the formation energy. The coupling's change in the states at the Fermi level is only rough, above all near a band's edge, since its tetrahedra aren't corrected for the bands' curvature.", "A first run with spin–orbit coupling lost most or all of the spin moments, or their order. So the values with the coupling are from a repeat by direct minimisation, which ended with a free energy 5.5 meV per atom lower. The first runs, with the coupling and without it, were on our DFT code, and the repeats on 0.2.0.", "The relaxed crystal is itself among the listed phases, one from Alexandria.", "The magnetic order is undecided, since the lowest states are too close to rank with confidence.", "In its magnetic order, a distortion shifts atoms by up to 0.06 Å, which is averaged out in the structure that is given."]}, "run_times": {"relaxation_and_ground_state": ["The learned potential PET-MAD, first guess at the structure, which DFT may not use (8 atoms): 9 s on 4 vCPUs (AMD EPYC).", "Our DFT code, r²SCAN single point, 10 runs: from 10 s (8 atoms, 256 k-points, light settings) to 48 s (16 atoms, 128 k-points, spin-polarised, light settings) on 4 vCPUs (AMD EPYC), summing to 4.5 min.", "Our DFT code, r²SCAN single point, 7 runs (spin-polarised): from 17 s (16 atoms, 128 k-points, light settings) to 71 s (32 atoms, 64 k-points, light settings) on 16 vCPUs (AMD EPYC), summing to 4.6 min.", "Our DFT code, r²SCAN relaxation, 2 runs (spin-polarised): 18 s (8 atoms, 256 k-points, 5 steps) and 70 s (32 atoms, 60 k-points, 6 steps) on 16 vCPUs (AMD EPYC).", "Our DFT code, r²SCAN relaxation (8 atoms, 256 k-points, 5 steps): 22 s on 4 vCPUs (AMD EPYC).", "Our DFT code, r²SCAN single point with band energies (32 atoms, 128 k-points, bands at 96 k-points, spin-polarised): 2.0 min on 16 vCPUs (AMD EPYC).", "Our DFT code, r²SCAN single point with density of states (32 atoms, 32 k-points, 256-point k-mesh for the density of states, spin-polarised): 1.8 min on 16 vCPUs (AMD EPYC).", "Our DFT code, r²SCAN+SOC single point with density of states, 2 runs (32 atoms, 32 k-points, 256-point k-mesh for the density of states): 48 to 90 min each on 16 vCPUs.", "Our DFT code, r²SCAN+SOC single point with density of states (32 atoms, 32 k-points, 256-point k-mesh for the density of states): 1.7 h on 32 vCPUs (Intel Xeon).", "Together these used 96 vCPU-hours."]}}